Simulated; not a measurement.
{"formula": "InGa2Se4", "space_group": "P-42m", "property": "electric field gradients and quadrupole couplings", "method": {"name": "r²SCAN+rVV10", "program": "dft", "known_error": "In our tests on 74 crystals, 83 quadrupole couplings of various elements lay typically 10% from the measured ones, and within 25% four times in five, though small ones can be far off."}, "notes": ["The gradients are for atoms at rest. Vzz is the tensor's principal value of largest size. A coupling is the size of eQVzz/h, for the isotope's tabulated quadrupole moment Q (Stone, IAEA, INDC(NDS)-0833, 2021).", "Spin–orbit coupling is left out, which can move the gradients at and beside In. In our tests it moved some heavy elements' by next to nothing, and Bi's in Bi₂Se₃ by over half."], "caution": "Some of these results are doubtful; see the notes after them.", "values": {"sites": {"In": {"Vzz_1e21_V_per_m2": -2.31, "asymmetry": 0.0, "isotope": "115In", "quadrupole_coupling_size_MHz": 43.1, "highest_NQR_line_MHz": 7.18}, "Ga": {"Vzz_1e21_V_per_m2": -0.91, "asymmetry": 0.62, "Vzz_axis": "at right angles to c", "isotope": "69Ga", "quadrupole_coupling_size_MHz": 3.77, "highest_NQR_line_MHz": 2.0}, "Se": {"Vzz_1e21_V_per_m2": -21.9, "asymmetry": 0.19}}}, "structure": {"cell": {"a": 5.643, "c": 5.98}, "sites": [["In", "1a", 0, 0, 0], ["Ga", "2f", 0.5, 0, 0.5], ["Se", "4n", 0.2712, 0.2712, 0.2568]], "relaxed_in": "r²SCAN+rVV10", "starting_structure": "a calculated one from the Alexandria database"}, "ground_state": {"method": "r²SCAN+rVV10", "program": "dft", "energy_above_hull_meV_per_atom": 139, "magnetic_order": "none"}, "notes_on_the_results": {"notes": ["By Löwdin's projections, Ga's p orbital along the axis of Vzz holds 0.56 electrons, and the two across it 0.55 each on average. These counts move charge from anions to cations, so they compare only between sites with like neighbours, and to about 0.03 electron. In our tests an imbalance of under 0.2 electron followed the gradient poorly.", "At In and Se, a coarser mesh of k-points may change the gradient by up to a quarter, or by 0.04 × 10²¹ V/m² where it is small."]}, "run_times": {"this_property": ["r²SCAN+rVV10 single point with electric field gradients, 2 runs (7 atoms): 24 s (972 k-points) and 44 s (2,178 k-points) on 16 vCPUs (Intel Xeon).", "r²SCAN+rVV10 single point (7 atoms, 490 k-points): 51 s on 4 vCPUs (Intel Xeon).", "Together these used 22 vCPU-minutes."]}}